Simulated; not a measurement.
{"material": "amorphous As₄₇Te₅₃", "family": "selector and phase-change alloys", "design": {"base": "Te", "second": "As", "second_percent": 47, "third": null, "third_percent": 0, "fourth": null, "fourth_percent": 0}, "nominal_atomic_percent": {"As": 47.0, "Te": 53.0}, "method": "One cell of this glass, which learned potentials quenched from the melt and DFT then relaxed. One cell's values scatter about the glass's. The melts were cooled under a load, which was chosen to bring six trial glasses near their measured densities. So fast a quench leaves more disorder than a real glass has, and the composition may really crystallise or unmix. VASP then calculated the cells in r²SCAN+rVV10 at one k-point, without spin. A cell counts as relaxed if no force is over 0.15 eV/Å. A learned potential proposes how the ions follow a strain or a field, and directions in which it slides are pinned. That can leave one cell's modulus a fifth too high. The moduli are Voigt's averages, an upper bound. Neighbours are counted within 0.4 Å of the sum of their covalent radii but not across four-membered rings, and their means are over the atoms. The mean bond length averages each kind of bond's median. The formation energy is from the elements' crystals and molecules, whose runs had their own cutoff and k-meshes, with no correction. The electrons' responses are plain r²SCAN's. The spectrum is of independent electrons on a finer mesh, with the empty bands raised by HSE06's shift. Tauc's line is fitted where α is 100,000 to 400,000 per cm. The index is at 1550 nm, from that spectrum alone. The index leaves out the defects' absorption, below the Tauc gap or under 0.25 eV in r²SCAN. A nearly gapless cell's index can be a fifth from the others'.", "check_against_measurements": {"summary": "Against measurements on chalcogenide films and glasses, this method's mean error, and its root-mean-square error in a change, were: density 3% low and 4% (32 cases, and 1 with no value); Young's modulus 14% low and 20% (32 cases); index 7% high and 11% (18 cases); dielectric constant κ 4% high and 24% (8 cases, and 2 with no value); Tauc gap 22% low and 29% (27 cases). Over amorphous materials of all sorts, they were 1% high and 2% for 50 bond lengths, and 1% high and 13% for 53 coordination numbers. Between like materials the Tauc gap did no better than predicting no change. There were too few cases to judge dielectric constant κ. No formation energy or thermal conductivity was compared.", "properties": {"density": {"bar": "met", "least_change_taken_as_resolved": "10%"}, "Young's modulus": {"bar": "missed, with an error in a change of 20%, against a bar of 13% and 44% for predicting no change", "least_change_taken_as_resolved": "22%"}, "refractive index": {"bar": "missed, with an error in a change of 11%, against a bar of 3.5% and 22% for predicting no change", "least_change_taken_as_resolved": "13%"}, "mean bond length": {"bar": "missed, with an error in a change of 2.7% among films, against a bar of 2% and 22% for predicting no change", "least_change_taken_as_resolved": "4%"}, "mean coordination number": {"bar": "missed, with an error in a change of 13% (15% among films), against a bar of 10% and 69% for predicting no change", "least_change_taken_as_resolved": "17%"}}, "failed": {"Tauc gap, between like materials": "an error in a change of 29%, against a bar of 9% and 24% for predicting no change"}}, "atoms_in_the_cell": {"As": 46, "Te": 52}, "density_g_per_cm3": 5.316, "youngs_modulus_gpa": 18.789, "mean_coordination": 2.531, "mean_bond_length_angstrom": 2.632, "formation_energy_ev_per_atom": 0.109, "bulk_modulus_gpa": 15.66, "shear_modulus_gpa": 7.226, "failures": [], "structure_from_the_learned_potential": {"cubic_cell_side_angstrom": 14.509, "positions_angstrom": {"As": [[12.2, 11.822, 7.18], [14.101, 6.804, 3.312], [9.087, 5.321, 13.687], [2.101, 3.409, 13.308], [0.815, 11.11, 3.468], [9.142, 9.951, 8.539], [5.639, 5.179, 0.021], [4.092, 13.32, 10.859], [10.85, 6.699, 4.353], [11.345, 12.356, 13.866], [1.814, 9.114, 2.408], [12.74, 5.54, 13.948], [10.703, 3.953, 6.991], [9.308, 11.47, 0.493], [2.6, 10.628, 0.554], [3.108, 5.614, 10.716], [5.606, 11.888, 14.238], [8.925, 9.826, 12.421], [7.528, 2.015, 0.029], [13.047, 11.006, 2.489], [1.843, 12.668, 1.795], [14.213, 12.84, 0.506], [6.399, 11.141, 5.134], [1.703, 1.426, 0.285], [12.833, 7.943, 5.156], [4.164, 2.282, 9.293], [0.766, 11.624, 7.661], [14.372, 2.529, 1.576], [13.661, 6.617, 10.663], [11.132, 4.4, 10.786], [0.689, 0.095, 4.463], [12.541, 4.918, 3.848], [0.251, 0.971, 8.015], [9.819, 10.551, 4.326], [0.392, 13.388, 9.365], [11.564, 6.531, 11.991], [3.651, 8.955, 4.081], [8.256, 4.123, 1.187], [9.599, 0.797, 0.666], [4.61, 3.122, 13.674], [5.002, 4.027, 10.793], [7.759, 13.008, 13.795], [6.99, 6.216, 12.718], [8.761, 1.125, 5.314], [8.1, 12.013, 11.529], [12.274, 10.297, 4.67]], "Te": [[5.107, 5.581, 6.858], [6.55, 9.851, 2.75], [5.246, 2.884, 5.936], [6.713, 5.067, 9.111], [0.396, 10.493, 13.621], [14.278, 4.064, 10.167], [10.662, 0.235, 12.829], [1.424, 5.947, 5.024], [11.389, 10.669, 11.848], [4.061, 13.83, 13.449], [3.906, 7.166, 14.47], [7.655, 3.496, 4.676], [0.222, 0.041, 13.094], [11.23, 1.944, 8.603], [13.097, 0.327, 6.032], [9.771, 12.723, 2.779], [1.975, 4.967, 1.096], [0.286, 9.612, 9.337], [10.315, 5.886, 8.738], [6.547, 1.149, 2.372], [8.432, 8.292, 6.623], [13.062, 0.329, 2.29], [8.858, 3.448, 11.859], [8.674, 1.021, 7.919], [6.487, 14.417, 5.692], [10.339, 7.792, 2.026], [10.61, 2.943, 1.779], [12.741, 8.92, 0.875], [12.312, 13.112, 9.578], [4.346, 6.382, 3.744], [2.55, 9.479, 10.966], [0.344, 6.838, 12.988], [9.727, 12.364, 6.306], [1.995, 8.428, 6.113], [5.957, 0.453, 10.051], [13.013, 3.136, 13.043], [4.476, 7.704, 9.955], [2.428, 0.544, 6.649], [2.3, 1.48, 10.937], [13.167, 4.578, 6.404], [1.891, 4.947, 8.484], [4.082, 3.019, 1.855], [5.678, 11.129, 11.034], [7.026, 7.186, 3.395], [11.642, 9.299, 8.107], [6.515, 8.465, 13.98], [3.892, 12.086, 5.157], [1.224, 2.583, 3.888], [3.403, 11.288, 7.821], [5.521, 12.938, 2.181], [8.483, 8.219, 10.425], [5.844, 9.163, 6.79]]}}, "structure_relaxed_by_dft": {"cubic_cell_side_angstrom": 14.658, "positions_angstrom": {"As": [[12.327, 11.436, 6.57], [14.11, 6.668, 3.457], [8.879, 5.214, 13.575], [2.275, 3.494, 13.627], [0.923, 11.278, 3.758], [9.172, 10.088, 8.382], [5.523, 5.634, 0.124], [4.066, 13.549, 11.208], [10.929, 6.552, 4.607], [11.602, 12.592, 13.806], [1.814, 9.342, 2.503], [12.734, 5.501, 13.824], [10.966, 3.719, 7.078], [9.559, 11.482, 0.17], [2.661, 10.959, 0.774], [3.051, 5.667, 10.84], [5.733, 11.93, 14.312], [9.208, 9.736, 12.376], [7.644, 1.82, 14.509], [13.31, 11.298, 2.768], [1.904, 12.945, 2.114], [14.354, 13.233, 0.89], [6.444, 11.315, 5.3], [1.82, 1.518, 0.437], [12.977, 7.76, 5.418], [4.249, 2.291, 9.626], [0.802, 11.81, 7.737], [0.056, 2.614, 1.842], [13.209, 7.011, 10.625], [10.945, 4.369, 10.753], [0.935, 0.19, 4.891], [12.59, 4.765, 3.995], [0.166, 0.921, 8.463], [9.803, 10.337, 3.983], [0.387, 13.374, 9.657], [11.221, 6.47, 12.068], [3.675, 9.095, 4.136], [8.311, 3.959, 1.007], [9.788, 0.665, 0.471], [4.815, 3.33, 14.071], [5.024, 4.158, 11.064], [7.919, 13.041, 13.83], [6.87, 6.447, 12.831], [8.94, 1.534, 5.59], [8.205, 11.949, 11.588], [12.258, 9.99, 4.538]], "Te": [[4.694, 5.501, 7.116], [6.606, 10.081, 2.892], [5.234, 2.701, 6.037], [6.591, 5.017, 9.14], [0.488, 10.754, 13.941], [14.125, 4.547, 10.042], [10.691, 0.172, 12.704], [1.418, 5.91, 5.04], [11.977, 11.132, 11.582], [4.248, 14.024, 13.788], [3.422, 7.112, 14.219], [7.664, 3.893, 5.47], [0.156, 0.214, 13.554], [11.477, 1.852, 8.845], [13.368, 0.404, 6.277], [10.017, 12.554, 2.538], [1.776, 5.361, 0.891], [0.297, 9.691, 9.254], [10.191, 5.723, 8.652], [6.736, 1.158, 2.312], [8.422, 8.381, 6.501], [13.223, 0.537, 2.461], [8.71, 3.33, 11.774], [8.878, 0.835, 8.079], [6.746, 0.087, 5.825], [10.518, 7.74, 2.306], [10.73, 2.932, 1.373], [13.174, 9.423, 0.871], [12.411, 13.121, 9.719], [4.387, 6.631, 3.587], [2.344, 9.427, 11.097], [14.464, 7.242, 12.904], [9.94, 12.348, 5.938], [1.88, 8.471, 6.031], [6.01, 0.374, 10.26], [13.612, 3.358, 12.555], [4.403, 7.806, 10.125], [2.406, 0.558, 7.083], [2.344, 1.318, 11.147], [13.386, 4.579, 6.534], [2.203, 4.775, 8.504], [4.537, 2.882, 2.005], [5.71, 11.21, 11.452], [7.094, 7.341, 3.279], [11.652, 9.273, 8.016], [7.553, 8.631, 14.163], [4.003, 12.425, 5.351], [1.465, 2.645, 4.064], [3.408, 11.454, 7.923], [5.791, 13.122, 2.213], [8.445, 8.377, 10.266], [5.831, 9.322, 6.873]]}}, "run_times": ["melt and quench on a learned NEP in LAMMPS, and an anneal on PET-MAD-S 1.6, 6 runs (98 to 102 atoms): 1,004 to 1,055 s each on 4 vCPUs (AMD EPYC).", "r²SCAN+rVV10 relaxation in VASP, 6 runs (98 to 102 atoms): 832 to 2,666 s each on 16 vCPUs (AMD EPYC, Intel Xeon).", "r²SCAN response to a field in VASP (98 atoms): 3,821 s on 16 vCPUs (AMD EPYC).", "r²SCAN+rVV10 force constants in VASP (98 atoms): 489 s on 16 vCPUs (AMD EPYC).", "r²SCAN+rVV10 elastic constants in VASP, 6 runs (98 to 102 atoms): 846 to 1,468 s each on 16 vCPUs (AMD EPYC, Intel Xeon).", "HSE06 levels in VASP, 4 runs (98 to 102 atoms): 154 to 308 s each on 16 vCPUs (AMD EPYC, Intel Xeon).", "r²SCAN optical spectrum in VASP, 4 runs (98 to 102 atoms): 445 to 791 s each on 16 vCPUs (AMD EPYC, Intel Xeon).", "r²SCAN response to a field in VASP, with no result, 3 runs: 67 to 13,735 s each on 16 vCPUs (AMD EPYC, Intel Xeon)."]}